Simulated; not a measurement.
{"material": "amorphous In₂₀Te₈₀", "nominal_atomic_percent": {"In": 20.0, "Te": 80.0}, "how_its_cells_were_made": "A learned potential (a NEP) cooled 6 melts of about 100 atoms (starting temperature 1200 K) at 0.7 K/ps, under 0.3 GPa, and another, PET-MAD, annealed them. VASP, in r²SCAN+rVV10 without spin, then relaxed each glass's atoms and volume at 0 K. The melts were cooled under a load, which was chosen to bring six trial glasses near their measured densities. So fast a quench leaves more disorder than a real glass has, and the composition may really crystallise or unmix.", "cell": "Number 5 of 6. One cell's values scatter about the glass's.", "atoms_in_the_cell": {"In": 20, "Te": 80}, "structure": {"method": "A learned potential's quench, last relaxed in r²SCAN+rVV10 by our DFT code.", "cubic_cell_side_angstrom": 15.338, "positions_angstrom": {"In": [[4.44, 13.27, 10.0], [6.26, 9.84, 11.14], [11.19, 2.48, 0.13], [11.7, 13.72, 13.49], [7.2, 3.24, 10.15], [10.7, 3.9, 7.86], [7.74, 14.59, 4.67], [6.82, 3.11, 3.35], [6.65, 9.12, 6.98], [4.49, 0.98, 6.83], [3.57, 11.89, 13.86], [4.15, 1.34, 11.27], [13.73, 10.72, 9.8], [4.03, 5.64, 12.32], [0.9, 12.22, 1.28], [3.43, 15.12, 3.17], [13.29, 10.33, 15.16], [10.26, 9.8, 12.77], [11.33, 5.73, 11.48], [13.7, 2.55, 5.07]], "Te": [[5.28, 10.57, 0.32], [8.2, 5.03, 8.25], [4.46, 2.85, 8.9], [11.14, 3.81, 5.01], [2.93, 3.76, 3.5], [9.41, 14.92, 2.4], [9.16, 7.83, 6.44], [14.88, 2.42, 2.52], [9.68, 0.34, 14.08], [6.13, 14.62, 11.82], [13.18, 9.49, 12.3], [7.12, 1.75, 5.81], [4.61, 2.28, 1.82], [9.5, 5.84, 1.98], [15.3, 4.22, 6.68], [0.29, 4.95, 0.29], [2.08, 14.75, 10.96], [2.85, 10.13, 1.9], [12.63, 9.6, 3.61], [5.62, 3.31, 12.73], [9.14, 11.2, 1.41], [2.45, 9.64, 7.99], [2.25, 3.5, 14.37], [12.82, 5.14, 9.23], [8.5, 3.43, 1.03], [3.97, 14.7, 14.2], [14.77, 2.26, 9.09], [11.81, 12.79, 9.5], [7.26, 11.1, 8.85], [13.29, 0.04, 6.34], [4.78, 7.24, 7.93], [10.59, 1.36, 11.46], [0.45, 7.3, 10.72], [10.59, 9.13, 0.2], [8.99, 9.62, 3.82], [0.65, 7.27, 14.01], [9.92, 12.37, 11.55], [2.24, 1.35, 5.16], [12.49, 6.79, 13.9], [12.82, 12.95, 0.58], [12.75, 2.78, 13.03], [9.37, 7.85, 10.95], [8.03, 6.62, 13.17], [3.62, 10.87, 11.23], [3.04, 7.13, 4.89], [2.11, 5.09, 10.28], [13.63, 14.42, 11.57], [9.25, 4.08, 12.45], [1.84, 14.92, 0.87], [7.47, 10.81, 13.46], [10.35, 9.67, 8.18], [0.95, 3.0, 11.87], [14.61, 8.82, 1.82], [2.16, 13.09, 5.15], [14.05, 10.74, 5.81], [6.23, 10.01, 4.34], [12.6, 0.96, 2.01], [8.26, 0.58, 9.7], [6.8, 5.85, 4.06], [14.97, 6.26, 4.61], [0.59, 11.79, 8.45], [10.71, 1.1, 8.32], [2.8, 10.18, 4.72], [5.92, 7.04, 10.54], [5.72, 13.45, 2.91], [13.0, 8.77, 7.75], [12.07, 5.26, 0.9], [3.15, 6.54, 2.25], [11.5, 13.93, 4.68], [14.61, 0.79, 13.62], [4.92, 13.6, 7.26], [1.1, 0.12, 8.44], [3.38, 7.66, 14.1], [15.08, 12.94, 3.75], [9.45, 13.09, 6.3], [0.8, 11.56, 13.94], [0.72, 7.52, 7.84], [7.0, 14.82, 0.83], [5.92, 6.71, 1.63], [12.19, 6.49, 4.66]]}}, "density": {"method": "The volume that VASP's r²SCAN+rVV10 gave after the learned potential's quench.", "known_error": "It was about 4% under the measured density in 32 chalcogenide glasses and films.", "g_per_cm3": 5.75}, "thermal_conductivity": {"method": "Calculated by the harmonic theory of Allen and Feldman, in r²SCAN+rVV10 without spin, by our plane-wave PAW DFT code. That relaxed the cell's atoms again at its volume, to 0.003 eV/Å, and found its force constants by perturbation theory, at 300 eV and Γ. They were interpolated to 4×4×4 wavevectors. The long-ranged forces of the Born charges are left out in this cell, where the filled and empty levels at that k-point, which may be a defect's, lie within 0.5 eV, and the levels there are smeared by 0.05 eV. A mode's diffusivity sums its couplings to the others by the heat flux, and we gave that sum's delta function a Gaussian's standard deviation of 0.26 meV, which is four spacings of the lower half of the modes. The modes have Bose–Einstein statistics, and the structure is frozen at every temperature. Anharmonicity, the long free paths of sound waves, any electrons' heat and a film's interfaces are left out.", "known_error": "It usually reads low, and it failed its check on changes. For about 35 chalcogenide glasses and films at room temperature, it gave a median of about 0.75 of the measured value, and 0.6 to 1.15 for eight in ten. Most bulk selenides read about 0.7, as did Ge₂Sb₂Te₅, the best-measured film, while one laboratory's films and two Te-rich glasses mostly read high. It followed the changes among bulk Ge–Ga–Se glasses, but among like tellurides it did worse than assuming none. Other temperatures are unchecked, and many such glasses soften or crystallise below 600 K.", "at_300_k_w_per_m_k": 0.133, "along_x_y_and_z_at_300_k_w_per_m_k": [0.134, 0.133, 0.131], "by_temperature_w_per_m_k": {"100 K": 0.125, "150 K": 0.13, "200 K": 0.131, "250 K": 0.132, "300 K": 0.133, "400 K": 0.133, "500 K": 0.133, "600 K": 0.134}}, "run_times": ["r²SCAN+rVV10 relaxation, perturbation theory and Allen–Feldman sums in our DFT code (100 atoms): 3,160 s on 16 vCPUs (AMD EPYC)."]}